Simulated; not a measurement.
{"formula": "CaNiIO6", "space_group": "P312", "property": "electric field gradients and quadrupole couplings", "method": {"name": "r²SCAN", "program": "our DFT code", "known_error": "In our tests on 74 crystals, none a known magnet or with a U, 83 quadrupole couplings lay typically 10% from the measured ones, but small ones can be far off, and in four salts with nearly degenerate d orbitals Fe's Mössbauer splittings were mostly 1.6 to 3 times too large."}, "notes": ["The gradients are for atoms at rest. Vzz is the tensor's principal value of largest size. A coupling is the size of eQVzz/h, for the isotope's tabulated quadrupole moment Q (Stone, IAEA, INDC(NDS)-0833, 2021).", "Spin–orbit coupling is left out, which can move the gradients at and beside I. In our tests it moved some heavy elements' by next to nothing, and Bi's in Bi₂Se₃ by over half.", "The gradient at Ni is less sure than the known error says. In our repeats of gradients over 0.3 × 10²¹ V/m² that passed our other checks, our DFT code's and VASP's sizes differed by over a quarter at 17 of 48 sites of Ni and 12 of 44 of Ir, against 4% of all others.", "The remaining notes are on the crystal's structure and ground state.", "r²SCAN can choose the wrong magnetic order, or give one to a crystal that really has none."], "caution": "Some of these results are doubtful; see the notes after them.", "structure": {"cell": {"a": 5.035, "c": 5.065}, "sites": [["Ca", "1a", 0, 0, 0], ["Ni", "1d", "1/3", "2/3", 0.5], ["I", "1f", "2/3", "1/3", 0.5], ["O", "6l", 0.3748, 0.0091, 0.7095]], "relaxed_in": "r²SCAN", "starting_structure": "a guess, made by putting other elements into a structure that a learned potential had relaxed, and scaling its cell"}, "values": {"sites": {"Ca": {"Vzz_1e21_V_per_m2": -2.16, "asymmetry": 0.17, "isotope": "43Ca", "quadrupole_coupling_size_MHz": 2.13, "highest_NQR_line_MHz": 0.454}, "Ni": {"Vzz_1e21_V_per_m2": -9.07, "asymmetry": 0.89, "isotope": "61Ni", "quadrupole_coupling_size_MHz": 35.5, "highest_NQR_line_MHz": 20.0}, "I": {"Vzz_1e21_V_per_m2": 3.69, "asymmetry": 0.68, "Vzz_axis": "at 75° to its shortest bond (to O)", "isotope": "127I", "quadrupole_coupling_size_MHz": 61.4, "highest_NQR_line_MHz": 17.1}, "O": {"Vzz_1e21_V_per_m2": 13.9, "asymmetry": 0.47, "isotope": "17O", "quadrupole_coupling_size_MHz": 8.62, "highest_NQR_line_MHz": 2.49}}}, "ground_state": {"method": "r²SCAN", "program": "our DFT code", "energy_above_hull_meV_per_atom": 0, "magnetic_order": "ferromagnetic", "kind_of_order_is_decided_in_this_method": false}, "notes_on_the_results": {"notes": ["By Löwdin's projections, I's p orbital along the axis of Vzz holds 0.83 electrons, and the two across it 0.83 each on average. These counts move charge from anions to cations, so they compare only between sites with like neighbours, and to about 0.03 electron. In our tests an imbalance of under 0.2 electron followed the gradient poorly.", "The gradients are those of the magnetic state, whose order, uneven filling of the orbitals or slight distortion can give a site a gradient or an asymmetry that the structure's symmetry forbids. Where it makes a site's atoms differ, the largest is given. Vzz runs from −2.16 to −1.94 at Ca and from −13.6 to +13.9 at O. An NQR line leaves out the hyperfine field of that order, which would split it.", "Where the asymmetry is near 1, Vzz's sign and axis say little.", "The remaining notes are on the crystal's structure and ground state.", "The magnetic order is undecided, since the lowest states are too close to rank with confidence.", "The gap depends on the order: in r²SCAN and on the same k-points, another state, with opposed spins and no net moment, has a gap that is 0.26 eV wider.", "A distortion to a lower symmetry strains the crystal by up to 1.5% and shifts atoms by up to 0.10 Å, which is averaged out in the structure that is given.", "Without a U, the gap in r²SCAN of a compound with moments on an open d shell can be several times too narrow."]}, "run_times": {"this_property": ["Our DFT code, r²SCAN single point with electric field gradients (36 atoms, 100 k-points, spin-polarised): 2.9 min on 16 vCPUs (Intel Xeon).", "Our DFT code, r²SCAN single point (36 atoms, 100 k-points, spin-polarised): 7.2 min on 16 vCPUs (Intel Xeon).", "Together these used 2.7 vCPU-hours."]}}